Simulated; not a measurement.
{"formula": "C28H16Cu2FeN12", "space_group": "P-1", "property": "point defect", "of": {"defect": "P on N's site", "site": ["N", "2i", 0.1166, 0.0879, 0.8591]}, "method": {"name": "r²SCAN+rVV10 supercell at one k-point, searched from several starting structures in PBEsol, corrected for its size, and set against HSE06's band edges", "program": "VASP 6.6.1, with our DFT code for the band edges and the permittivity, and pydefect 0.10.1 for the correction"}, "notes": ["An electron that might trap itself beside it wasn't sought. Only the nearest neighbours are listed, so longer bonds may be left out. HSE06 may make the gap of a non-magnetic compound of Fe far too wide, as it does pyrite's by over 1 eV, so levels may lie nearer one edge or both than is given. The edges' error also passes into the formation energies of charged states, and of those with a shallow or localised carrier.", "The remaining notes are on the crystal's structure and ground state.", "The gap in r²SCAN+rVV10 is typically 20 to 30% too narrow, by our tests."], "caution": "Some of these results are doubtful; see the notes after them.", "values": {"host_band_gap_eV": 2.72, "stable_charges": [0], "transition_levels": [], "formation_energy_with_fermi_level_at_valence_band_top_eV": {"0": 2.31}, "formation_energy_with_fermi_level_in_mid_gap_eV": 2.31, "growth_for_these_energies": {"chemical_potentials_from_elements_at_0_K_eV": {"P": -1.48, "N": -0.14}, "in_equilibrium_with": ["the phases into which the crystal would decompose, in its place", "elemental C", "solid C₃H₆N₆", "solid P₃N₉H₁₂ from the Materials Project"]}}, "structure": {"cell": {"a": 6.69, "b": 7.605, "c": 13.37, "alpha": 75.41, "beta": 84.65, "gamma": 80.38}, "sites": [["Fe", "1a", 0, 0, 0], ["Cu", "2i", 0.4348, 0.398, 0.082], ["C", "2i", 0.0087, 0.8386, 0.2177], ["C", "2i", 0.0361, 0.6034, 0.7638], ["C", "2i", 0.0604, 0.2433, 0.6825], ["C", "2i", 0.0617, 0.7098, 0.6646], ["C", "2i", 0.0892, 0.6588, 0.3881], ["C", "2i", 0.1902, 0.5702, 0.8314], ["C", "2i", 0.2449, 0.7796, 0.6368], ["C", "2i", 0.2688, 0.242, 0.6592], ["C", "2i", 0.2742, 0.8943, 0.5364], ["C", "2i", 0.275, 0.2205, 0.0748], ["C", "2i", 0.3149, 0.651, 0.0364], ["C", "2i", 0.3172, 0.0879, 0.8375], ["C", "2i", 0.3939, 0.7401, 0.7091], ["C", "2i", 0.3969, 0.1599, 0.7389], ["N", "2i", 0.1166, 0.0879, 0.8591], ["N", "2i", 0.1721, 0.1294, 0.0511], ["N", "2i", 0.1988, 0.7872, 0.0223], ["N", "2i", 0.2175, 0.5731, 0.4399], ["N", "2i", 0.2918, 0.9892, 0.4547], ["N", "2i", 0.3662, 0.6381, 0.8052], ["H", "2i", 0.0557, 0.259, 0.3902], ["H", "2i", 0.1034, 0.4526, 0.2094], ["H", "2i", 0.1686, 0.8395, 0.1974], ["H", "2i", 0.1736, 0.4882, 0.9099], ["H", "2i", 0.3256, 0.3065, 0.5825], ["H", "2i", 0.4137, 0.0283, 0.9017], ["H", "2i", 0.4405, 0.8478, 0.2754], ["H", "2i", 0.4641, 0.2055, 0.3108]], "relaxed_in": "r²SCAN+rVV10", "starting_structure": "a measured one from the Crystallography Open Database"}, "ground_state": {"method": "r²SCAN+rVV10", "program": "our DFT code", "energy_above_hull_meV_per_atom": 283, "magnetic_order": "none"}, "notes_on_the_results": {"notes": ["Charges from +2 to −2 were calculated, in a supercell of 118 atoms whose images lie 9.3 Å apart. There, at one mean-value k-point, away from Γ, VASP relaxed 17 defect structures with PBEsol, and then, with r²SCAN+rVV10, the best at each charge that the defect held. A relaxation stops, often at its first step in the second functional, once it is predicted to gain under 4 meV more in the first or 8 meV in the second, and that gain is counted. One that runs out of steps may have up to 50 meV left. The size correction (after Kumagai and Oba) uses a static permittivity of 3.6 to 4.7 by axis. Of three sites it is on the one that is lowest at a charge of 0, by 0.47 and 1.72 eV in PBEsol. Its other charges were started only there, and on another site its levels may differ. Of the six sites that N has, only three were calculated.", "Aligned by the mean electrostatic potential, HSE06's valence-band top lies 0.83 eV below r²SCAN+rVV10's, and its conduction-band bottom 0.39 eV above r²SCAN+rVV10's, whose gap is 1.50 eV with the supercell's settings. Unless it is said below, a deep level stays put while those edges move, so its depth changes by that edge's shift.", "The defect is neutral at every Fermi level, with no level in the gap.", "At a charge of 0, it has 2 C at 1.70 Å, where N had 2 C at 1.34 Å.", "By these energies the crystal can't form from H₂ and N₂ at 1000 K and 1 bar (−0.71 eV for H and −1.03 eV for N), so, of the growths that its competing phases allow, the one that needs the least of those gases is taken, whether or not it is the best. These energies put the crystal 283 meV per atom above its competing phases of other formulas, so it is taken as level with them, which narrows the chemical potentials' range or fixes them.", "No growth is in equilibrium with so unstable a crystal. Its own atoms' chemical potentials are on average 0.28 eV higher than those that are used, and one element's may be many times that, which would shift the formation energies, but not the levels.", "The remaining notes are on the crystal's structure and ground state.", "Its volume ends 6% smaller than in the measured structure from which it began. The calculation leaves out thermal and zero-point expansion."], "on_the_method": {"known_error": "This sort of defect wasn't checked systematically, but donors' levels deeper than 0.1 eV were 0.4 eV from measured ones on average, and anion vacancies' 0.6 eV; formation energies were 0.5 eV off for Schottky and Frenkel pairs, nearly all in halides, and a like calculation of neutral oxygen vacancies was 0.8 eV off."}}, "run_times": {"this_property": ["Our DFT code, r²SCAN single point, 2 runs (59 atoms): 10 s (18 k-points) and 24 s (80 k-points) on 16 vCPUs (AMD EPYC).", "Our DFT code, r²SCAN single point with band energies, 4 runs (59 atoms): from 16 s (18 k-points, bands at 15 k-points) to 33 s (18 k-points, bands at 88 k-points) on 16 vCPUs (AMD EPYC), summing to 95 s.", "Our DFT code, HSE06 single point with band energies (59 atoms, 18 k-points, bands at 6 k-points): 7.2 min on 32 vCPUs (AMD EPYC).", "Our DFT code, r²SCAN DFPT Γ-point phonons, permittivity and Born charges with their ground state (59 atoms, 40 k-points, further k-points of its own for the field's response): 7.5 min on 16 vCPUs (Intel Xeon).", "pydefect, finite-size charge corrections, 12 runs: 2 to 3 s each on 4 vCPUs (AMD EPYC), summing to 35 s.", "Its runs, timed or not, include those on the perfect crystal, and any on an element, but not those behind its hull of competing phases."]}}